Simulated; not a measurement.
{"formula": "VSn2", "space_group": "Fddd", "property": "phonon spectrum", "method": {"name": "harmonic phonons by finite displacements in r²SCAN", "program": "The DFT code for the forces and phonopy 4.13 for the interpolation, with our own scripts for the force constants and sums", "known_error": "In our tests on crystals that r²SCAN makes magnetic metals, the highest optical frequency at Γ, without any longitudinal shift, was typically 4% from the measured one and at worst 19% (12 crystals), but it gave a stable ferromagnet (hcp Co) a large imaginary mode in two programs."}, "notes": ["Those differ slightly, which adds to the error of any difference between the runs, and can by itself fail a check.", "The force constants are from frozen waves at 8 distinct wavevectors, on a superlattice that is at least 11 Å across. The softest waves were calculated again with more k-points.", "Its magnetic state has less symmetry than its space group, as has any distortion that comes with it, which can split modes, and where it makes two kinds of one named point, the softer is listed.", "The electrons are smeared by 0.15 eV, which weakens any anomaly that comes from the Fermi surface.", "The sums over the modes are given whether or not the crystal survives to each temperature, and leave out anharmonicity, thermal expansion, the electrons' part and the spins' part.", "The k-points can move a metal's low modes far: in our tests a denser mesh raised one by half in one metal, and made a large imaginary one real in another.", "An instability that the Fermi surface causes between the calculated wavevectors could be missed, as could a weak one to a uniform strain.", "The Debye temperature is that of a Debye spectrum with the same mean frequency, and can lie far from the usual one, which rests on the sound waves.", "The dispersion's lines are in the reciprocal axes of the conventional cell, and run from Γ up to the wave that doubles the primitive cell. A point with * is interpolated, which is least sure for the lowest branches, and can make a real mode imaginary. The moments make some equivalent directions unlike. Each line is only one of those, and its indices don't say which.", "Wavevectors q are in the reciprocal axes of the conventional cell. After ≡ comes the shortest equivalent one.", "The values leave out spin–orbit coupling.", "The remaining notes are on the crystal's structure and ground state.", "r²SCAN puts grey tin, the reference for Sn, about 0.1 eV per atom too far below white tin, the metal (against the real difference in Mehl et al., arXiv:2010.07168). So a metal's formation energy can be about 0.1 eV too high for each Sn atom, as our fit to measured intermetallics also finds, with a wide scatter. That changes its energy above the hull only where elemental Sn is a competing phase.", "r²SCAN can give a metal moments that are too large, or that the real one lacks, and can choose the wrong order.", "r²SCAN's large moments on V made several metals' volumes over 5% too large in our tests."], "caution": "Some of these results are doubtful; see the notes after them.", "values": {"has_imaginary_modes": null, "highest_frequency_cm-1": 270, "optical_frequencies_at_gamma_cm-1": [64, 68, 73, 75, 77, 79, 83, 90, 97, 99, 111, 113, 113, 115, 119, 120, 121, 123, 133, 144, 147, 168, 175, 199, 219, 228, 231, 235, 239, 253, 255, 263, 270], "frequencies_at_zone_boundary_cm-1": {"q = (0, 1, 0)": [7, 53, 64, 64, 71, 74, 78, 82, 83, 87, 94, 103, 108, 109, 114, 115, 116, 118, 121, 123, 126, 129, 129, 138, 183, 194, 209, 211, 224, 228, 234, 235, 235, 236, 246, 250], "q = (1, 0, 0) ≡ (0, 1, 1)": [22, 58, 62, 66, 68, 69, 77, 81, 82, 89, 101, 103, 104, 104, 112, 118, 118, 123, 125, 126, 127, 128, 129, 130, 181, 194, 205, 207, 221, 223, 226, 234, 239, 240, 249, 251], "q = (1/2, 1/2, 1/2)": [39, 57, 63, 65, 68, 76, 78, 79, 88, 90, 96, 102, 103, 105, 107, 113, 115, 116, 120, 123, 126, 129, 131, 137, 163, 181, 209, 209, 214, 214, 235, 235, 236, 242, 249, 258], "q = (0, 0, 1)": [41, 42, 44, 46, 70, 72, 77, 79, 86, 87, 90, 93, 99, 107, 109, 112, 115, 118, 120, 122, 123, 127, 137, 139, 167, 174, 210, 223, 227, 233, 233, 241, 252, 253, 262, 268]}, "dispersion_cm-1": {"(ζ, 0, 0)": {"ζ = 0": [0, 0, 0, 64, 68, 73, 75, 77, 79, 83, 90, 97, 99, 111, 113, 113, 115, 119, 120, 121, 123, 133, 144, 147, 168, 175, 199, 219, 228, 231, 235, 239, 253, 255, 263, 270], "ζ = 1/2*": [54, 57, 59, 68, 72, 74, 77, 81, 87, 89, 95, 99, 104, 106, 111, 116, 116, 121, 123, 125, 126, 131, 132, 136, 182, 192, 203, 212, 217, 222, 227, 228, 235, 238, 251, 258], "ζ = 1": [22, 58, 62, 66, 68, 69, 77, 81, 82, 89, 101, 103, 104, 104, 112, 118, 118, 123, 125, 126, 127, 128, 129, 130, 181, 194, 205, 207, 221, 223, 226, 234, 239, 240, 249, 251]}, "(0, ζ, 0)": {"ζ = 0": [0, 0, 0, 64, 68, 73, 75, 77, 79, 83, 90, 97, 99, 111, 113, 113, 115, 119, 120, 121, 123, 133, 144, 147, 168, 175, 199, 219, 228, 231, 235, 239, 253, 255, 263, 270], "ζ = 1/2*": [21, 38, 52, 65, 66, 67, 76, 76, 87, 94, 94, 96, 98, 107, 109, 113, 118, 120, 120, 122, 127, 133, 134, 141, 176, 191, 197, 222, 225, 227, 233, 239, 246, 248, 252, 257], "ζ = 1": [7, 53, 64, 64, 71, 74, 78, 82, 83, 87, 94, 103, 108, 109, 114, 115, 116, 118, 121, 123, 126, 129, 129, 138, 183, 194, 209, 211, 224, 228, 234, 235, 235, 236, 246, 250]}, "(0, 0, ζ)": {"ζ = 0": [0, 0, 0, 64, 68, 73, 75, 77, 79, 83, 90, 97, 99, 111, 113, 113, 115, 119, 120, 121, 123, 133, 144, 147, 168, 175, 199, 219, 228, 231, 235, 239, 253, 255, 263, 270], "ζ = 1/2*": [22, 24, 40, 57, 61, 76, 78, 78, 80, 85, 89, 97, 102, 106, 111, 114, 116, 118, 120, 121, 123, 133, 138, 142, 167, 175, 204, 221, 226, 232, 239, 240, 246, 257, 262, 269], "ζ = 1": [41, 42, 44, 46, 70, 72, 77, 79, 86, 87, 90, 93, 99, 107, 109, 112, 115, 118, 120, 122, 123, 127, 137, 139, 167, 174, 210, 223, 227, 233, 233, 241, 252, 253, 262, 268]}}, "density_of_states": {"bin_width_cm-1": 20, "percent_of_modes": [0, 1, 6, 13, 12, 18, 16, 1, 2, 4, 6, 12, 9, 1]}, "mean_frequency_cm-1": 139, "mean_frequency_by_element_cm-1": {"V": 208, "Sn": 105}, "debye_temperature_of_the_mean_frequency_K": 267, "widest_gap_cm-1": 12, "branch_groups": [{"branches": 24, "range_cm-1": [0, 147], "kinetic_energy_percent": {"Sn": 94}}, {"branches": 12, "range_cm-1": [159, 270], "kinetic_energy_percent": {"V": 87, "Sn": 13}}], "zero_point_energy_meV_per_atom": 25.9, "vibrational_free_energy_meV_per_atom": {"50 K": 25, "100 K": 20, "200 K": -3, "298 K": -38, "600 K": -188, "1000 K": -446}, "vibrational_entropy_J_per_K_mol_atoms": {"50 K": 5.2, "100 K": 14.8, "200 K": 29.1, "298 K": 38.4, "600 K": 55.4, "1000 K": 68.1}, "isochoric_heat_capacity_J_per_K_mol_atoms": {"50 K": 9.7, "100 K": 17.8, "200 K": 22.6, "298 K": 23.8, "600 K": 24.7, "1000 K": 24.8}, "isochoric_specific_heat_at_298_K_J_per_g_K": 0.248, "mean_on_site_force_constant_N_per_m": {"V": 137, "Sn": 89}, "rms_displacement_along_one_axis_at_298_K_Å": null, "rms_displacement_along_one_axis_at_0_K_Å": null, "rms_displacement_by_axis_at_298_K_Å": null}, "structure": {"origin_choice": 2, "cell": {"a": 5.513, "b": 9.616, "c": 18.751}, "sites": [["V", "16g", 0.125, 0.125, 0.2521], ["Sn", "16f", 0.125, 0.2904, 0.125], ["Sn", "16g", 0.125, 0.125, 0.5421]], "relaxed_in": "r²SCAN", "starting_structure": "a measured one from the Crystallography Open Database"}, "ground_state": {"method": "r²SCAN", "program": "dft", "energy_above_hull_meV_per_atom": 38, "magnetic_order": "antiferromagnetic"}, "notes_on_the_results": {"notes": ["The mode of 7 cm⁻¹ at the zone-boundary point q = (0, 1, 0) is within the calculation's noise of zero, and so might be imaginary.", "The zone's boundary is listed only where a wave doubles the cell. The softest mode there has 85% of its kinetic energy on Sn and 15% on V.", "A mode at Γ or on the zone's boundary is too soft, beside the calculation's noise, to be sure of its frequency or that it's real, so the displacements are unsettled and may be far off, and the sums at 50 to 200 K are less sure than the rest.", "The forces are those of its calculated antiferromagnetic order at 0 K.", "The remaining notes are on the crystal's structure and ground state.", "Learned potentials relaxed some other structures of this formula and put them higher, and DFT didn't calculate them, so one may still be lower.", "In its magnetic order, a distortion strains the crystal by up to 0.4% and shifts atoms by up to 0.06 Å, which is averaged out in the structure that is given."]}, "run_times": {"this_property": ["r²SCAN single point, 149 runs (spin-polarised): from 57 s (24 atoms, 128 k-points) to 6.1 min (48 atoms, 64 k-points) on 16 vCPUs, summing to 7.2 h.", "r²SCAN single point, 24 runs (48 atoms, 150 k-points, spin-polarised): 7.2 to 14 min each on 32 vCPUs (AMD EPYC), summing to 4.4 h.", "r²SCAN single point, 15 runs (48 atoms, spin-polarised): from 33 min (4×4×4 k-mesh) to 46 min (64 k-points) on 16 vCPUs (AMD EPYC), summing to 9.4 h.", "r²SCAN single point, 12 runs (48 atoms, 150 k-points, spin-polarised): 40 to 54 min each on 32 vCPUs (AMD EPYC), summing to 8.8 h.", "phonopy, phonon spectrum and thermal properties from given force constants (12 atoms): 2 s on 4 vCPUs (AMD EPYC).", "phonopy, phonon density of states from given force constants (12 atoms): 2 s on 4 vCPUs (AMD EPYC).", "phonopy, phonon dispersion from given force constants (12 atoms): 2 s on 4 vCPUs (AMD EPYC).", "Together these used 689 vCPU-hours."]}}